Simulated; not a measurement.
{"material": "amorphous Ca₀.₈Zr₀.₂O₁.₂ on GaN", "family": "amorphous insulators on GaN and silicon carbide", "design": {"channel": "GaN", "host": "Ca", "guest": "Zr", "share": 0.2, "nitrogen": 0}, "what": "one cell of amorphous Ca₀.₈Zr₀.₂O₁.₂", "formula": "Ca40Zr10O60", "method": "Quenched from the melt with the learned potential PET-MAD, which also gave the vibrations, and relaxed with its cell in r²SCAN (our DFT code). The gap with vibrations is from one snapshot, so its difference from the gap at rest is noisy. A gap is at Γ. It passes over one filled level for every 20 anions, and up to as many empty ones that are spread over fewer than ten atoms. The optical permittivity is from r²SCAN in VASP.", "check_against_measurements": {"summary": "Barriers for holes were compared with 18 photoemission values from three groups, mostly of simple oxides on GaN. A change of insulator within one group's values was 0.63 eV off, against 1.03 eV for predicting no change, but among the metal oxides alone it was hardly better than predicting no change. Barriers for electrons failed the same check (1.6 eV off, no better than no change), and oxynitrides, the interface's own dipole and the other properties are unchecked.", "properties": {"barrier for holes": {"bar": "missed, with an error in a change of 0.63 eV, where 0.5 was allowed and predicting no change gives 1.03", "least_change_taken_as_resolved": "0.65 eV"}}, "failed": {"barrier for electrons": "an error in a change of 1.63 eV, against a bar of 0.50 and 1.60 for predicting no change"}}, "known_limit": "Against 12 measured cases on GaN and SiC, ten of this method's conduction edges were within about 0.8 eV, as often high as low. MgO's was about 3 eV too low, and that of an oxide of Al and Ti 1.5 eV too high. So a change in the barrier for electrons between insulators was no better than predicting none.", "caveats": ["By our own rule, a cell is partly crystallised if its cations' strongest Bragg peak is over half a perfect crystal's. Glassy ones have 0.15 to 0.4 of it, and some lie between.", "The hybrid's gaps of these glasses can miss those of real films by about 2 eV either way. Silica's is 9.9 eV against a measured 8.9 (Afanas'ev and Stesmans, 2000), and MgO's barriers on GaN are 2.3 eV for holes and 0.1 for electrons, against a measured 1.2 and 2.8 (Supardan and colleagues, 2019)."], "quench_ps": 13.8, "partly_crystallised": false, "density_g_cm3": 3.358, "optical_permittivity_zz": 3.436, "gap_ev": {"r2scan": 3.511, "hse06": 4.468, "dielectric_dependent_pbe0": 5.55, "dielectric_dependent_pbe0_with_vibrations": 5.456}, "cations": {"Ca": {"anions_around": 5.25, "median_bond_angstrom": 2.339}, "Zr": {"anions_around": 5.6, "median_bond_angstrom": 2.09}}, "largest_force_left_ev_angstrom": 0.032, "structure_from_learned_potential": {"lattice_angstrom": [[12.014, 0.0, 0.0], [0.0, 12.014, 0.0], [0.0, 0.0, 12.014]], "sites_fractional": [["Ca", 0.6646, 0.865, 0.4975], ["O", 0.8155, 0.4865, 0.6706], ["Zr", 0.0642, 0.8681, 0.0212], ["Ca", 0.6735, 0.5742, 0.7536], ["O", 0.374, 0.7188, 0.643], ["O", 0.979, 0.3493, 0.7777], ["O", 0.1327, 0.3685, 0.368], ["Ca", 0.0454, 0.2324, 0.616], ["Zr", 0.3171, 0.1723, 0.5862], ["O", 0.7198, 0.0532, 0.4505], ["Zr", 0.8462, 0.8054, 0.2236], ["O", 0.896, 0.5266, 0.0004], ["O", 0.1582, 0.1368, 0.5054], ["O", 0.409, 0.0504, 0.4897], ["Ca", 0.3987, 0.8469, 0.9693], ["Ca", 0.2073, 0.3599, 0.8284], ["Ca", 0.0896, 0.1823, 0.3472], ["O", 0.0636, 0.8423, 0.5095], ["Ca", 0.7141, 0.5701, 0.0324], ["Ca", 0.8841, 0.0674, 0.1644], ["O", 0.1293, 0.2112, 0.9229], ["Ca", 0.8008, 0.3248, 0.2145], ["Ca", 0.774, 0.0574, 0.697], ["O", 0.8757, 0.2438, 0.0522], ["Ca", 0.2131, 0.6933, 0.5314], ["O", 0.8422, 0.548, 0.4224], ["O", 0.3697, 0.4446, 0.8803], ["O", 0.3357, 0.6923, 0.892], ["O", 0.7252, 0.6977, 0.885], ["Ca", 0.2393, 0.3957, 0.2163], ["Ca", 0.9091, 0.9504, 0.4577], ["O", 0.9816, 0.6841, 0.24], ["O", 0.693, 0.4016, 0.8497], ["O", 0.0718, 0.5602, 0.502], ["Ca", 0.7093, 0.8289, 0.7424], ["Ca", 0.9146, 0.6867, 0.8915], ["O", 0.6652, 0.3963, 0.0921], ["Ca", 0.5709, 0.1331, 0.5592], ["O", 0.3948, 0.493, 0.2131], ["O", 0.5341, 0.7386, 0.4101], ["O", 0.2693, 0.7989, 0.3792], ["Ca", 0.743, 0.8871, 0.9829], ["Ca", 0.3225, 0.908, 0.2232], ["O", 0.0744, 0.6846, 0.9985], ["O", 0.6352, 0.7074, 0.6201], ["Ca", 0.736, 0.427, 0.5109], ["Ca", 0.955, 0.1017, 0.9095], ["Ca", 0.4953, 0.0847, 0.0448], ["Ca", 0.2052, 0.1235, 0.0888], ["O", 0.5635, 0.9132, 0.9948], ["Ca", 0.2584, 0.648, 0.0521], ["O", 0.904, 0.8165, 0.0514], ["O", 0.9267, 0.3354, 0.4923], ["Ca", 0.6903, 0.6349, 0.3498], ["Ca", 0.3884, 0.6654, 0.3039], ["Ca", 0.9028, 0.7021, 0.5302], ["O", 0.7898, 0.1935, 0.8445], ["Ca", 0.4264, 0.9135, 0.6339], ["O", 0.3216, 0.0162, 0.9937], ["O", 0.9505, 0.4459, 0.2272], ["O", 0.1817, 0.8286, 0.1291], ["O", 0.3411, 0.2503, 0.1559], ["O", 0.0898, 0.9262, 0.8646], ["O", 0.3563, 0.5601, 0.4648], ["O", 0.8272, 0.8722, 0.6052], ["O", 0.6798, 0.1539, 0.1107], ["O", 0.5881, 0.5165, 0.4575], ["O", 0.2177, 0.2898, 0.6627], ["O", 0.4965, 0.5259, 0.6959], ["O", 0.9141, 0.1077, 0.5762], ["O", 0.6028, 0.9688, 0.6556], ["Zr", 0.0055, 0.574, 0.1149], ["Ca", 0.5063, 0.3429, 0.788], ["O", 0.538, 0.2455, 0.9481], ["Zr", 0.4993, 0.6342, 0.5458], ["Ca", 0.2238, 0.0552, 0.8416], ["Ca", 0.4723, 0.4107, 0.3684], ["O", 0.4511, 0.2067, 0.679], ["O", 0.6916, 0.2824, 0.3776], ["Zr", 0.701, 0.2632, 0.9875], ["Zr", 0.8162, 0.1946, 0.4607], ["O", 0.2136, 0.0565, 0.2798], ["O", 0.2094, 0.5269, 0.7105], ["O", 0.0328, 0.0298, 0.0639], ["O", 0.4858, 0.012, 0.2277], ["O", 0.3649, 0.2836, 0.4535], ["O", 0.9641, 0.6939, 0.7156], ["O", 0.2767, 0.0167, 0.6688], ["Ca", 0.3736, 0.1432, 0.3167], ["Ca", 0.4556, 0.3765, 0.0645], ["O", 0.7306, 0.2554, 0.6175], ["O", 0.9548, 0.9251, 0.2757], ["Zr", 0.352, 0.5844, 0.7728], ["O", 0.7973, 0.788, 0.3861], ["Ca", 0.0139, 0.5223, 0.6844], ["O", 0.4061, 0.7579, 0.1384], ["Ca", 0.65, 0.0783, 0.2739], ["Ca", 0.9921, 0.8763, 0.7059], ["Ca", 0.2402, 0.424, 0.5219], ["Ca", 0.5729, 0.8384, 0.1705], ["O", 0.7127, 0.6959, 0.1734], ["O", 0.1404, 0.4793, 0.0808], ["O", 0.8424, 0.9498, 0.8342], ["O", 0.7417, 0.9346, 0.182], ["Ca", 0.9996, 0.3525, 0.9808], ["Zr", 0.8099, 0.3361, 0.748], ["O", 0.8986, 0.1743, 0.3157], ["Ca", 0.2146, 0.9634, 0.4779], ["Ca", 0.0988, 0.8126, 0.3048], ["Zr", 0.986, 0.4616, 0.3938]]}, "structure_after_r2scan": {"lattice_angstrom": [[12.075, 0.185, -0.049], [0.185, 11.884, 0.048], [-0.049, 0.048, 11.978]], "sites_fractional": [["Ca", 0.6622, 0.8717, 0.4972], ["O", 0.809, 0.4913, 0.6574], ["Zr", 0.0725, 0.8483, 0.0343], ["Ca", 0.6748, 0.5765, 0.7579], ["O", 0.3814, 0.7307, 0.6474], ["O", 0.9774, 0.3572, 0.7712], ["O", 0.1356, 0.3998, 0.3496], ["Ca", 0.0499, 0.2292, 0.6295], ["Zr", 0.3153, 0.1883, 0.5862], ["O", 0.7269, 0.0512, 0.4575], ["Zr", 0.8502, 0.7899, 0.2298], ["O", 0.8975, 0.5204, 0.9936], ["O", 0.1609, 0.1581, 0.5031], ["O", 0.4044, 0.0638, 0.4899], ["Ca", 0.4172, 0.8497, 0.9693], ["Ca", 0.2068, 0.3603, 0.8384], ["Ca", 0.082, 0.2169, 0.3509], ["O", 0.075, 0.8534, 0.5268], ["Ca", 0.7193, 0.5688, 0.0327], ["Ca", 0.9062, 0.0478, 0.1737], ["O", 0.1215, 0.1944, 0.9045], ["Ca", 0.7979, 0.3102, 0.2116], ["Ca", 0.7738, 0.0578, 0.6948], ["O", 0.8741, 0.2174, 0.0534], ["Ca", 0.2106, 0.7059, 0.5536], ["O", 0.8273, 0.5433, 0.4132], ["O", 0.3693, 0.447, 0.8783], ["O", 0.3494, 0.6945, 0.9007], ["O", 0.7258, 0.7008, 0.8891], ["Ca", 0.242, 0.3888, 0.2005], ["Ca", 0.9112, 0.938, 0.4601], ["O", 0.986, 0.6409, 0.2509], ["O", 0.6956, 0.4036, 0.846], ["O", 0.0664, 0.5749, 0.4936], ["Ca", 0.7024, 0.8343, 0.7465], ["Ca", 0.919, 0.6873, 0.8952], ["O", 0.6669, 0.3966, 0.0837], ["Ca", 0.5717, 0.1409, 0.5511], ["O", 0.374, 0.5136, 0.1973], ["O", 0.5318, 0.7476, 0.4133], ["O", 0.2683, 0.8175, 0.3858], ["Ca", 0.7447, 0.8784, 0.9919], ["Ca", 0.3074, 0.922, 0.2119], ["O", 0.0857, 0.6636, 0.0064], ["O", 0.6485, 0.7029, 0.6146], ["Ca", 0.7282, 0.4202, 0.4998], ["Ca", 0.9484, 0.0809, 0.9125], ["Ca", 0.4902, 0.0973, 0.0549], ["Ca", 0.199, 0.135, 0.083], ["O", 0.571, 0.9249, 0.0056], ["Ca", 0.2817, 0.6478, 0.066], ["O", 0.9122, 0.8052, 0.0592], ["O", 0.9388, 0.3325, 0.4755], ["Ca", 0.6785, 0.6354, 0.3446], ["Ca", 0.3817, 0.6882, 0.3108], ["Ca", 0.8476, 0.6798, 0.5574], ["O", 0.8006, 0.1968, 0.8406], ["Ca", 0.4209, 0.9272, 0.6258], ["O", 0.315, 0.0062, 0.0098], ["O", 0.9442, 0.4227, 0.2169], ["O", 0.1823, 0.7995, 0.1518], ["O", 0.3596, 0.2516, 0.1417], ["O", 0.0869, 0.8953, 0.8704], ["O", 0.356, 0.5739, 0.4664], ["O", 0.8218, 0.8699, 0.609], ["O", 0.6689, 0.1631, 0.115], ["O", 0.5796, 0.5178, 0.4527], ["O", 0.215, 0.3123, 0.6614], ["O", 0.4998, 0.5338, 0.6988], ["O", 0.9214, 0.1016, 0.5852], ["O", 0.5975, 0.9728, 0.6533], ["Zr", 0.0127, 0.5458, 0.106], ["Ca", 0.5092, 0.3489, 0.7822], ["O", 0.5412, 0.2462, 0.9395], ["Zr", 0.4998, 0.64, 0.5484], ["Ca", 0.2139, 0.0311, 0.8487], ["Ca", 0.4509, 0.4304, 0.3654], ["O", 0.4564, 0.2245, 0.6653], ["O", 0.6989, 0.2726, 0.3753], ["Zr", 0.7015, 0.2584, 0.9831], ["Zr", 0.8282, 0.1905, 0.4642], ["O", 0.208, 0.087, 0.2705], ["O", 0.2116, 0.5555, 0.7025], ["O", 0.048, 0.015, 0.0642], ["O", 0.4896, 0.0186, 0.2369], ["O", 0.3561, 0.298, 0.4449], ["O", 0.9531, 0.6858, 0.7182], ["O", 0.2778, 0.0377, 0.6765], ["Ca", 0.3737, 0.1515, 0.3165], ["Ca", 0.4626, 0.3833, 0.0548], ["O", 0.7349, 0.2556, 0.6142], ["O", 0.9689, 0.8949, 0.2822], ["Zr", 0.3544, 0.5923, 0.7752], ["O", 0.7931, 0.7803, 0.3889], ["Ca", 0.0211, 0.5229, 0.6757], ["O", 0.4139, 0.772, 0.1425], ["Ca", 0.6587, 0.0825, 0.2772], ["Ca", 0.9889, 0.8664, 0.7032], ["Ca", 0.2298, 0.4401, 0.512], ["Ca", 0.5745, 0.8508, 0.1827], ["O", 0.7146, 0.6962, 0.1714], ["O", 0.1273, 0.4273, 0.0559], ["O", 0.8347, 0.9447, 0.8394], ["O", 0.7547, 0.9307, 0.19], ["Ca", 0.9863, 0.3307, 0.9666], ["Zr", 0.8111, 0.3405, 0.7416], ["O", 0.9047, 0.1535, 0.3211], ["Ca", 0.2039, 0.9799, 0.4691], ["Ca", 0.0999, 0.7705, 0.3279], ["Zr", 0.9805, 0.4839, 0.375]]}, "run_times": ["r²SCAN and HSE06 on the channel's crystal in our DFT code (4 atoms): 11 s on 16 vCPUs (Intel Xeon).", "melt, quench and vibrations of the glass with PET-MAD, 6 runs (110 atoms): 1,122 to 1,325 s each on 4 vCPUs (Intel Xeon).", "r²SCAN relaxation of the glass in our DFT code, 6 runs (110 atoms): 124 to 864 s each on 16 vCPUs (AMD EPYC, Intel Xeon).", "levels of the glass in our DFT code, once with HSE06 and twice with dielectric-dependent PBE0, 6 runs (110 atoms): 253 to 514 s each on 16 vCPUs (AMD EPYC, Intel Xeon).", "melt and quench of the insulator on the channel with PET-MAD, 10 runs (287 atoms): 592 to 1,613 s each on 16 vCPUs (AMD EPYC, Intel Xeon).", "r²SCAN relaxation of the stack in our DFT code, 10 runs (377 atoms): 356 to 778 s each on 16 vCPUs (AMD EPYC, Intel Xeon)."]}